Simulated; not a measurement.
{"property": "binding of a point defect to a dislocation", "host": "Si", "host_structure": "diamond-cubic", "dislocation": "Frank partial of vacancy type", "burgers_vector": "1/3⟨111⟩, 3.14 Å long", "line": "⟨110⟩", "fault_plane": "{111}", "form": "5/7 ring, with every atom fourfold (rings as seen along the line), which in r²SCAN lies 0.07 eV/Å above the lowest form found", "defect": "Be in place of Si", "series": ["Substitutes for Si, and its vacancy, at the Frank partial of vacancy type in Si, by defect", "Be in place of Si at the dislocations of Si, by dislocation", "Substitutional Be at the Frank partial of vacancy type in diamond-cubic elements, by host"], "definition": "The defect's energy in the perfect crystal less that at its best place found at the core, each over the same cell without it, so that a positive value means attraction. The defect is defined by the atoms added and removed, and may take any shape. The main value has the Fermi level at the middle of each method's own gap, and on each side the charge that HSE06 makes stable there, among those found. The cores' own bands keep their filling.", "cell": "A periodic cell of 616 atoms, 15.4 Å long along the line, has two straight dislocations of opposite sign, joined by a ribbon of intrinsic stacking fault. Each lies 16 Å from the nearest other, and the cell was strained to cancel its mean stress, except along the line. One dislocation takes the defect.", "method": "Plane-wave PAW DFT in our DFT code, at 0 K, with no vibrations or spin–orbit coupling. Every run has a cutoff of 330 eV (the middle of its fade, and below the program's default for many elements) and Gaussian smearing of 0.01 eV. r²SCAN relaxed the structures, at its own lattice. The values in HSE06 and a dielectric-dependent r²SCAN hybrid (8.5% exact exchange, which is 1/ε∞ in r²SCAN) are single points on those. Each supercell's energy follows our DFT code's search for lower electronic states, magnetic ones included. The reference is a perfect supercell of 576 atoms with the same length along the line. Forces are under 0.02 eV/Å, at the k-point (¼, ¼, ¼). Charged cells have Kumagai and Oba's correction, with r²SCAN's static permittivity (a mean of 11.7), and the two cells are aligned by the potential at the atoms farthest from the cores. A charge counts only where our own test finds its carriers bound to the defect, and not spread through the cell or along a core. A carrier that only a hybrid's own relaxation would trap is missed.", "search": "At the core the learned potential PET-MAD made 65 relaxations, from unlike sites and from random leaps. At each charge of the main search another learned potential relaxed 45 starts. DFT relaxed 16 structures: the lowest of those and some sites picked for their strain or bonding, and at other charges its own lowest and some with a bond opened. The perfect crystal was searched likewise, with 8 in DFT.", "known_errors": "This kind of calculation missed its small check against measurements. In Si, r²SCAN binds neutral O 44% and neutral B 90% more strongly than measured, and neutral Au 53% more weakly, though measurements average over sites. A weaker check of sites, mostly against images of nitride alloys, passed with 9 of 10: in eight cases in GaN, AlN and diamond (four from one experiment) r²SCAN puts the solute on the observed side of the core, as its size alone would, and in GaN it picks the dislocation that gathers more Al, but not the one that gathers more Mg. Binding energies in other hosts, and the charge levels, are unchecked. In 15 repeats, a cell with 1.8 times the atoms changed r²SCAN's binding by 0.025 eV (3%) on average, and by up to 0.08 eV (20%) for a charged dopant in GaAs. In 5, a longer line changed it by 0.016 eV (1%) on average. In 29 random cases, two searches from different seeds, one twice as wide and neither with exchanges of atoms, gave main values within 0.05 eV in 25. For a vacancy and an interstitial in SiC they differed by 0.6 and 0.7 eV (19 and 66%). In 6 cases the energy at some charge differed by over 0.1 eV, so the other charges and the levels are less sure. On 67 bindings in 14 semiconductors, r²SCAN in VASP differed by 0.024 eV (2%) on average, and at most by 0.18 eV (43%), for Cu in InP. That leaves out five in which VASP ended in another spin state, and those in which it gave no value. In 58 tests of r²SCAN, PBEsol and RPBE on small cells, these settings gave forces within 0.5% of those at 600 eV with the default cores.", "charge": {"at_the_core": 0, "in_the_perfect_crystal": -2}, "binding_energy_eV": {"r²SCAN": 1.33, "HSE06": 1.44, "dielectric-dependent r²SCAN hybrid": 1.39}, "agreement": "All find attraction. They span 0.11 eV, or 8% of their mean size.", "by_charge": {"+2": {"r²SCAN at the core": "leaves holes in a band", "r²SCAN in the perfect crystal": "leaves holes in a band"}, "+1": {"r²SCAN at the core": "not calculated", "r²SCAN in the perfect crystal": "4 Si at 2.21–2.27 Å, 1.0 μB"}, "0": {"r²SCAN at the core": "4 Si at 2.28–2.50 Å, 0.0 μB", "r²SCAN in the perfect crystal": "4 Si at 2.19–2.31 Å, 0.0 μB", "binding_eV": {"r²SCAN": 1.72, "HSE06": 2.07}}, "−1": {"r²SCAN at the core": "4 Si at 2.30–2.39 Å, 1.0 μB", "r²SCAN in the perfect crystal": "4 Si at 2.20–2.29 Å, 1.0 μB", "binding_eV": {"r²SCAN": 1.14, "HSE06": 1.24}}, "−2": {"r²SCAN at the core": "4 Si at 2.27–2.45 Å, 0.0 μB, and metastable, as freeing carriers to a band gains 0.22 eV", "r²SCAN in the perfect crystal": "4 Si at 2.21 Å, 0.0 μB"}}, "charge_levels": {"about": "Transitions between the charges that count, in eV above the perfect crystal's valence edge, so with no shallow, hydrogen-like ones. HSE06 has only the charges that r²SCAN makes stable, or nearly so, in or near its gap, at the core or in the crystal. The core's are given only within the window in which the clean core stays neutral, as judged by the clean array's bands and by opening a bond to trap two carriers.", "r²SCAN": {"crystal's_gap": 0.77, "in_the_perfect_crystal": {"0/−1": 0.1, "−1/−2": 0.29}, "window": [0.15, 0.54], "at_the_core": "none found", "binding_eV_with_the_Fermi_level_at_the_window's_ends": [1.67, 1.03]}, "HSE06": {"crystal's_gap": 1.15, "in_the_perfect_crystal": {"0/−1": 0.12, "−1/−2": 0.4}, "window": [0.17, 0.92], "at_the_core": "none found", "binding_eV_with_the_Fermi_level_at_the_window's_ends": [2.02, 0.75]}}, "by_place": {"about": "r²SCAN's binding at each unlike place that it relaxed, with the charge 0 there and in the perfect crystal.", "columns": ["x from the core's middle (Å)", "y", "the clean site's volume (% over the crystal's)", "nearest atoms", "binding (eV)"], "rows": [[1.8, -1.0, 5.8, "4 Si at 2.28–2.50 Å", 1.72], [-0.2, -0.1, -3.4, "4 Si at 2.23–2.37 Å", 1.54], [2.4, 0.2, 4.9, "5 Si at 2.30–2.53 Å", 1.29], [-0.5, 1.1, -5.0, "4 Si at 2.23–2.34 Å", 1.18], [-3.1, 1.2, -10.0, "4 Si at 2.11–2.26 Å", 0.76], [2.6, 2.6, 9.8, "4 Si at 2.26–2.46 Å", 0.59], [-7.3, 10.8, 0.2, "4 Si at 2.20–2.27 Å", 0.28, "between the dislocations"]]}, "structures_in_r²SCAN": {"about": "Of the main states. Atoms are given in Å from the guest, with z along the line, and at the core y normal to {111}. The crystal's nearest neighbours are 2.36 Å apart. A Löwdin charge depends on its basis, and suits only a comparison of the two places.", "clean_core": {"period_ang": 3.85, "in_7.70_ang_of_line": {"rings_of_3_4_5_or_7_atoms": {"5": 4, "7": 6}, "atoms_without_their_four_usual_neighbours": {}}, "shortest_and_longest_bonds_ang": {"Si–Si": [2.26, 2.56]}, "least_and_greatest_bond_angle_deg": [85, 134]}, "at_the_core": {"ang_from_the_core's_middle": 2.0, "side": "away from the extra half-plane (stretched)", "clean_site's_Voronoi_volume_percent_over_the_crystal's": 5.8, "clean_site's_neighbours": {"Si": 4}, "electron's_potential_energy_at_the_clean_site_over_the_far_atoms'_eV": -0.27, "nearest_atoms": "4 Si at 2.28–2.50 Å", "ang_off_its_site": 0.28, "host_atoms_that_moved_over_0.3_bonds": 0, "Lowdin_charge_e": 1.28, "moment_added_to_the_cell_muB": 0.0, "atoms": ["Be 0.00 0.00 0.00", "Si 1.06 1.10 1.68", "Si -0.21 -2.33 0.09", "Si -1.81 0.90 -1.40", "Si 0.64 1.18 -2.11", "Si -2.40 2.04 0.61", "Si -1.98 0.83 2.64", "Si 2.99 0.27 -1.89", "Si 0.05 0.05 3.57", "Si 0.94 -3.15 -1.83", "Si 3.26 0.30 1.90", "Si 0.99 -3.18 1.95", "Si -3.49 -0.85 -1.59", "Si -0.05 0.07 -4.17", "Si 0.85 3.69 -1.86", "Si 3.12 -2.16 -1.87", "Si 0.92 3.62 2.01"]}, "in_the_perfect_crystal": {"nearest_atoms": "4 Si at 2.21 Å", "ang_off_its_site": 0.0, "host_atoms_that_moved_over_0.3_bonds": 0, "Lowdin_charge_e": 1.36, "moment_added_to_the_cell_muB": 0.0, "charge_correction_eV": 0.25, "atoms": ["Be 0.00 0.00 0.00", "Si 1.04 -0.74 1.80", "Si 1.04 -0.73 -1.80", "Si 0.00 2.21 0.00", "Si -2.08 -0.74 0.00", "Si 2.17 3.13 0.00", "Si -1.08 3.13 1.88", "Si -2.23 -3.09 0.00", "Si -3.31 -0.02 1.88", "Si 3.28 -0.02 1.93", "Si 3.28 -0.02 -1.93", "Si -3.31 -0.02 -1.88", "Si 1.11 -3.09 -1.93", "Si -1.08 3.13 -1.88", "Si 1.11 -3.09 1.93", "Si 0.03 -0.02 3.81", "Si 0.03 -0.02 -3.81"]}}, "run_times": ["r²SCAN relaxation of the host alone in the dipole's cell, with a search for lower electronic states, in our DFT code (616 atoms): 462 s on 32 vCPUs (AMD EPYC).", "a search of a defect's sites and shapes, with the learned potential PET-MAD, 2 runs (576 to 616 atoms): 201 to 230 s each on 16 vCPUs (AMD EPYC).", "r²SCAN relaxation of the defect in the dipole's cell, with a search for lower electronic states, in our DFT code, 16 runs (616 atoms): 29 to 166 s each on one H100.", "relaxations with a learned potential, and not DFT, 9 runs (576 to 616 atoms): 3 to 10 s each on one shared H100.", "r²SCAN relaxation of the host after the guest has left, in the dipole's cell, with a search for lower electronic states, in our DFT code, 2 runs (616 atoms): 28 s each on one H100.", "HSE06 single point of the defect in the dipole's cell, with a search for lower electronic states, in our DFT code, 3 runs (616 atoms): 52 to 59 s each on one H100.", "HSE06 single point of the host alone in the dipole's cell, with a search for lower electronic states, in our DFT code (616 atoms): 51 s on one H200.", "r²SCAN relaxation of carriers that the clean core traps, in the dipole's cell, with a search for lower electronic states, in our DFT code, 2 runs (616 atoms): 401 to 707 s each on 32 vCPUs (AMD EPYC).", "dielectric-dependent r²SCAN hybrid single point of the defect in the dipole's cell, with a search for lower electronic states, in our DFT code (616 atoms): 67 s on one H100.", "dielectric-dependent r²SCAN hybrid single point of the host alone in the dipole's cell, with a search for lower electronic states, in our DFT code (616 atoms): 67 s on one H200.", "r²SCAN relaxation of the host alone in the perfect supercell, with a search for lower electronic states, in our DFT code (576 atoms): 321 s on 32 vCPUs (AMD EPYC).", "r²SCAN relaxation of the defect in the perfect supercell, with a search for lower electronic states, in our DFT code, 8 runs (576 atoms): 27 to 53 s each on one H100.", "HSE06 single point of the defect in the perfect supercell, with a search for lower electronic states, in our DFT code, 4 runs (576 atoms): 49 to 87 s each on one H100.", "HSE06 single point of the host alone in the perfect supercell, with a search for lower electronic states, in our DFT code (576 atoms): 47 s on one H100.", "dielectric-dependent r²SCAN hybrid single point of the defect in the perfect supercell, with a search for lower electronic states, in our DFT code (576 atoms): 65 s on one H100.", "dielectric-dependent r²SCAN hybrid single point of the host alone in the perfect supercell, with a search for lower electronic states, in our DFT code (576 atoms): 56 s on one H200."]}